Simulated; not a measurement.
{"formula": "Ca5AuSi2", "space_group": "I4/mcm", "property": "Bader charges", "method": {"name": "r²SCAN, with Bader's analysis of the density", "program": "our DFT code", "known_error": "In our tests on over 100 crystals, our DFT code's and VASP's mean charges of an element differed by 0.01 e in the median, and by about 0.3 e at most, in perchlorates, where our DFT code's match a calculation with all the electrons."}, "notes": ["A Bader charge is not an oxidation state: in a salt it's usually smaller, and in an alloy it also counts how the atoms share the space.", "Our own script averages the atoms' charges, and gives any maximum of the density on a bond between two like atoms of a non-metal or metalloid to those atoms.", "Electrons between the atoms, as in an electride, count as an atom's unless the density has a maximum there.", "The values leave out spin–orbit coupling."], "values": {"mean_charges_e": {"Ca": 1.29, "Au": -2.58, "Si": -1.93}, "mean_basin_volumes_Å3": {"Ca": 16.7, "Au": 58.1, "Si": 38.2}}, "structure": {"cell": {"a": 7.614, "c": 15.046}, "sites": [["Ca", "4c", 0, 0, 0], ["Ca", "16l", 0.1765, 0.6765, 0.1412], ["Au", "4a", 0, 0, 0.25], ["Si", "8h", 0.388, 0.888, 0]], "relaxed_in": "r²SCAN", "starting_structure": "a calculated one from the Alexandria database"}, "ground_state": {"method": "r²SCAN", "program": "our DFT code", "energy_above_hull_meV_per_atom": 31, "magnetic_order": "none"}, "run_times": {"this_property": ["Our DFT code, r²SCAN single point with Bader charges (16 atoms, 200 k-points): 41 s on 4 vCPUs (AMD EPYC)."]}}